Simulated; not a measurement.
{"formula": "MgTiNi2Sb2", "space_group": "I-42d", "property": "Raman spectrum", "method": {"name": "harmonic modes at Γ, from force constants, Born charges and Raman tensors by perturbation theory in r²SCAN, with Placzek's formula for a powder's areas at 532 nm and 300 K, off resonance", "program": "The DFT code, with our own scripts for the modes, their symmetries and their areas", "known_error": "In our tests on 40 insulators, half of 110 measured Raman lines were met within 1.4%, and nine in ten within 7%."}, "notes": ["Strongest means of largest area. Widths aren't calculated, and a narrow line may stand taller.", "Only a few kinds of bond are examined in naming a mode's motion, so it may also stretch others.", "Stability away from Γ wasn't calculated.", "The values leave out spin–orbit coupling."], "caution": "Some of these results are doubtful; see the notes after them.", "structure": {"cell": {"a": 5.952, "c": 11.931}, "sites": [["Mg", "4a", 0, 0, 0], ["Ti", "4b", 0, 0, 0.5], ["Ni", "8d", 0.2689, 0.25, 0.125], ["Sb", "8c", 0, 0, 0.2468]], "relaxed_in": "r²SCAN", "starting_structure": "a calculated one from the Open Quantum Materials Database"}, "values": {"lines_allowed_by_symmetry": 20, "strongest_line_cm-1": null, "strongest_line_percent_of_area": null, "strongest_line_efficiency_1e-9_per_cm_per_sr": null, "total_efficiency_1e-9_per_cm_per_sr": null, "lines": [{"frequency_cm-1": 117, "symmetry": "E", "area_percent_of_strongest": null, "kinetic_energy_and_motion": "Sb 84%"}, {"frequency_cm-1": 121, "symmetry": "B1", "area_percent_of_strongest": null, "kinetic_energy_and_motion": "Sb 73%"}, {"frequency_cm-1": 123, "symmetry": "E", "area_percent_of_strongest": null, "kinetic_energy_and_motion": "Sb 74%"}, {"frequency_cm-1": 127, "symmetry": "E", "area_percent_of_strongest": null, "kinetic_energy_and_motion": "Sb 80%"}, {"frequency_cm-1": 141, "symmetry": "A1", "area_percent_of_strongest": null, "kinetic_energy_and_motion": "Sb 85%, Ni 15%"}, {"frequency_cm-1": 175, "symmetry": "E", "area_percent_of_strongest": null, "kinetic_energy_and_motion": "Ni 75%; stretches Ni–Sb"}, {"frequency_cm-1": 182, "symmetry": "B2", "area_percent_of_strongest": null, "kinetic_energy_and_motion": "Ni 79%; stretches Ni–Sb"}, {"frequency_cm-1": 194, "symmetry": "E", "area_percent_of_strongest": null, "kinetic_energy_and_motion": "Ni 68%; stretches Ni–Sb"}, {"frequency_cm-1": 209, "symmetry": "B1", "area_percent_of_strongest": null, "kinetic_energy_and_motion": "Ni 73%, Ti 23%; stretches Ni–Sb"}, {"frequency_cm-1": 220, "symmetry": "B2", "area_percent_of_strongest": null, "kinetic_energy_and_motion": "Ti 42%, Ni 35%, Sb 23%; stretches Ni–Sb"}, {"frequency_cm-1": 222, "symmetry": "E", "area_percent_of_strongest": null, "kinetic_energy_and_motion": "Ni 45%, Sb 35%; stretches Ni–Sb"}, {"frequency_cm-1": 229, "symmetry": "A1", "area_percent_of_strongest": null, "kinetic_energy_and_motion": "Ni 85%, Sb 15%; stretches Ni–Sb"}, {"frequency_cm-1": 243, "symmetry": "B1", "area_percent_of_strongest": null, "kinetic_energy_and_motion": "Ti 58%, Ni 20%, Mg 16%"}, {"frequency_cm-1": 247, "symmetry": "B2", "area_percent_of_strongest": null, "kinetic_energy_and_motion": "Ti 37%, Ni 36%, Mg 20%"}, {"frequency_cm-1": 252, "symmetry": "E", "area_percent_of_strongest": null, "kinetic_energy_and_motion": "Ti 66%, Ni 20%"}, {"frequency_cm-1": 263, "symmetry": "E", "area_percent_of_strongest": null, "kinetic_energy_and_motion": "Ti 41%, Mg 28%, Ni 17%"}, {"frequency_cm-1": 268, "symmetry": "B2", "area_percent_of_strongest": null, "kinetic_energy_and_motion": "Mg 70%, Ni 24%"}, {"frequency_cm-1": 271, "symmetry": "E", "area_percent_of_strongest": null, "kinetic_energy_and_motion": "Mg 48%, Ti 30%, Sb 19%"}, {"frequency_cm-1": 278, "symmetry": "B1", "area_percent_of_strongest": null, "kinetic_energy_and_motion": "Mg 71%, Sb 18%"}, {"frequency_cm-1": 279, "symmetry": "E", "area_percent_of_strongest": null, "kinetic_energy_and_motion": "Mg 61%, Ni 21%, Sb 16%"}], "optical_modes_by_where_symmetry_allows_them": {"Raman": "2A1 + 4B1", "Raman and infrared": "4B2 + 10E", "neither Raman nor infrared": "3A2"}, "mean_electronic_permittivity": 20.17}, "ground_state": {"method": "r²SCAN", "program": "dft", "energy_above_hull_meV_per_atom": 0, "magnetic_order": "none"}, "notes_on_the_results": {"notes": ["In r²SCAN the least direct gap is only 0.44 eV, under our limit of 0.7 eV, below which a response of third order depends strongly on the gap, and may not be converged. So the lines' areas are unsettled, and nothing that rests on them counts as a value.", "By the unsettled areas, the line of largest area, at 252 cm⁻¹ and of symmetry E, has an efficiency of 2088 × 10⁻⁹ per cm and steradian, and 19% of the area of all the transverse lines. Together, they have 10772 × 10⁻⁹ per cm and steradian.", "The line at 229 cm⁻¹ is 82% as strong as the strongest, so a small error could make them change places.", "With a least direct gap of only 0.44 eV in r²SCAN, the Raman strengths are rough, and in our test a gap of 1.2 eV gave ZnO the wrong strongest line. They grow fast as a gap narrows, so any error in the gap shows in them, and a laser of 2.33 eV that is near the real gap, or above it, gives other strengths, by resonance.", "Polar modes are given at their transverse frequencies, with only the Raman area that is scattered within about 15 cm⁻¹ of those. Their longitudinal and oblique waves scatter at other frequencies, up to 288 cm⁻¹, and are left out of the lines, the total and the shares.", "The remaining notes are on the crystal's structure and ground state.", "Without spin–orbit coupling, a narrow gap in r²SCAN of a compound of Sb, Te, Hg or Tl can be too wide as well as too narrow."]}, "run_times": {"this_property": ["r²SCAN DFPT Γ-point phonons, permittivity and Born charges with their ground state (12 atoms, 200 k-points, further k-points of its own for the field's response): 2.0 min on 16 vCPUs (AMD EPYC).", "r²SCAN DFPT Raman tensors and χ⁽²⁾ with their ground state (12 atoms, 4×4×4 k-mesh, 8×8×8 k-mesh for the density and further k-points of its own for the field's response): 7.5 min on 16 vCPUs (Intel Xeon).", "Together these used 2.5 vCPU-hours."]}}